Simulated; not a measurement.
{"formula": "MgWO4", "space_group": "P2/c", "property": "the electronic and static permittivities, Born charges and optical vibrations at Γ", "method": {"name": "the dielectric response, starting from the crystal as relaxed in HSEsol", "program": "our DFT code", "run_in": "HSEsol", "as_run": ["Our DFT code calculated the response to a field and the vibrations at Γ by perturbation theory in HSEsol, for the relaxed crystal. The force constants come from a coarser k-mesh than usual, and are corrected by the change that r²SCAN shows between the two."], "by_quantity": ["birefringence: HSEsol, of the electrons alone, at long wavelengths; in size", "refractive index: HSEsol, of the electrons alone, at long wavelengths"], "in_general": "Perturbation theory gives the electronic permittivity and, except in most magnets, the Born charges. Where it can't take the ground state's functional, another stands in. Harmonic vibrations give the ions' part. Against measurements, r²SCAN's electronic permittivity was typically 5% off (HSE06's 2%), at worst 31% high or 66% low, and the top frequency 3%. Across 120 crystals, r²SCAN's static permittivity was typically 4% off below 20, and 21% above. Our DFT code gives the electrons' response and force constants. A repeat uses VASP. Our own scripts take slopes where runs give only forces or Berry phases, impose symmetry and sum rules, find the modes, and apply Gonze and Lee's formulas."}, "notes": ["Our DFT code calculated the response to a field and the vibrations at Γ by perturbation theory in HSEsol, for the relaxed crystal. The force constants come from a coarser k-mesh than usual, and are corrected by the change that r²SCAN shows between the two."], "structure": {"cell": {"a": 4.661, "b": 5.635, "c": 4.886, "beta": 90.6}, "sites": [["Mg", "2e", 0, 0.1723, 0.25], ["W", "2f", 0.5, 0.6822, 0.25], ["O", "4g", 0.2431, 0.123, 0.6004], ["O", "4g", 0.285, 0.3934, 0.0635]], "relaxed_in": "HSEsol", "starting_structure": "a measured one from the Crystallography Open Database"}, "values": {"electronic_permittivity": 3.94, "static_permittivity": 12.9, "refractive_index": 1.985, "birefringence": 0.18, "lowest_optical_vibration_at_Γ_in_cm⁻¹": 102, "highest_vibration_at_Γ_without_the_longitudinal_shift_in_cm⁻¹": 953, "highest_vibration_at_Γ_with_the_longitudinal_shift_in_cm⁻¹": 957}, "notes_on_the_results": {"notes": ["Electronic permittivity ε∞, with the ions held: 3.84 along b, and from 3.63 to 4.35 in the plane of a and c, with a mean of 3.94. Well below the gap and above the vibrations, the mean gives a refractive index of 1.985, and the birefringence is 0.180.", "Born charges in e, as means over directions: Mg +2.61 (principal values +2.31, +2.45 and +3.07), W +5.85 (principal values +4.60, +5.66 and +7.28), O1 −2.03 (principal values −3.76, −1.29 and −1.04), O2 −2.20 (principal values −3.67, −1.92 and −1.00).", "Static permittivity, with the ions free and the cell held: 10.7 along b, and from 10.9 to 17.1 in the plane of a and c, with a mean of 12.9. Of the 8.97 that the ions add to the mean, 1.78 comes from the vibration at 252 cm⁻¹ (kinetic energy 75% O and 20% W), 1.22 from that at 309 cm⁻¹ (69% Mg and 23% O) and 0.97 from that at 584 cm⁻¹ (89% O and 11% W). The lowest vibration that adds 0.1 or more is at 196 cm⁻¹ (72% O and 23% Mg), and adds 0.45. The polar vibrations' mean frequency, weighted by what each adds and taken over inverse squares, is 311 cm⁻¹.", "Optical vibrations at Γ, without the longitudinal shift, run from 102 to 953 cm⁻¹, and number 33. The lowest one's kinetic energy is 90% W, and the highest one's 96% O. With the field that a long polar wave brings, the highest frequency in any direction is 957 cm⁻¹."]}, "run_times": {"this_calculation": ["Our DFT code, HSEsol DFPT Γ-point phonons with their ground state (12 atoms, 36 k-points): 14 min on 16 vCPUs (Intel Xeon).", "Our DFT code, r²SCAN DFPT Γ-point phonons with their ground state, 2 runs (12 atoms): 42 s (36 k-points) and 3.1 min (72 k-points) on 16 vCPUs (Intel Xeon).", "Our DFT code, HSEsol single point (12 atoms, 24 k-points): 14 s on 16 vCPUs (AMD EPYC).", "Our DFT code, HSEsol DFPT permittivity and Born charges with their ground state (12 atoms, 24 k-points, 32-point k-mesh for the field's response in a reduced basis, 3×3×3 k-mesh for the exact exchange in that response): 27 min on 16 vCPUs (Intel Xeon).", "Together these used 12 vCPU-hours."]}}